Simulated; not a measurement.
{"formula": "BiCuS2", "space_group": "Pnma", "property": "point defect", "of": {"defect": "N on S's site", "site": ["S", "4c", 0.377, 0.25, 0.6804]}, "method": {"name": "HSE06 supercell at one k-point, with the atoms held where r²SCAN+rVV10 left them after a search in PBEsol, and corrected for its size", "program": "VASP 6.6.1, with our DFT code for the band gap and the permittivities, and pydefect 0.10.1 for the correction", "known_error": "Only two deep acceptors' levels were checked, which were 0.06 and 0.13 eV deeper than measured."}, "notes": ["Only the nearest neighbours are listed, so longer bonds may be left out.", "The remaining notes are on the crystal's structure and ground state.", "r²SCAN+rVV10 puts Cu's and Ag's filled d levels too high, so such a compound's gap is typically 0.6 to 1.1 eV too narrow, and can close.", "With spin–orbit coupling a gap in r²SCAN+rVV10 is usually too narrow, so it needn't be nearer the real one than the gap without."], "caution": "Some of these results are doubtful; see the notes after them.", "structure": {"cell": {"a": 6.18, "b": 3.891, "c": 14.362}, "sites": [["Bi", "4c", 0.2323, 0.25, 0.0623], ["Cu", "4c", 0.2443, 0.25, 0.8285], ["S", "4c", 0.1389, 0.25, 0.4011], ["S", "4c", 0.377, 0.25, 0.6804]], "relaxed_in": "r²SCAN+rVV10", "starting_structure": "a measured one from the Crystallography Open Database"}, "values": {"host_band_gap_eV": 1.3, "stable_charges": [0, -1], "transition_levels": [{"charges": "0/-1", "above_valence_band_eV": 0.23, "below_conduction_band_eV": 1.07}]}, "ground_state": {"method": "r²SCAN+rVV10", "program": "our DFT code", "energy_above_hull_meV_per_atom": 0, "magnetic_order": "none"}, "notes_on_the_results": {"notes": ["Charges from +1 to −1 were calculated, in a supercell of 64 atoms whose images lie 9.9 Å apart. There, at one mean-value k-point, away from Γ, VASP relaxed nine defect structures with PBEsol, and then, with r²SCAN+rVV10, the best at each charge that the defect held. A relaxation stops, often at its first step in the second functional, once it is predicted to gain under 4 meV more in the first or 8 meV in the second, and that gain is counted. One that runs out of steps may have up to 50 meV left. The size correction (after Kumagai and Oba) uses a static permittivity of 17 to 38 by axis. Of two sites it is on the one that is lowest at a charge of −1, by 0.37 eV in PBEsol. Its other charges were started only there, and on another site its levels may differ.", "VASP then ran HSE06 on three of the defect's structures and on the perfect cell, with the atoms held. Those are the states that were stable in r²SCAN or might become so, and the hybrid hasn't tested any other charge. The valence-band top is the perfect cell's highest level, moved by r²SCAN's step from its k-point to the true top, and the gap of 1.3 eV is HSE06's by our DFT code. These values leave out spin–orbit coupling, which narrows the ground state's gap by 0.17 eV.", "As the Fermi level rises through the gap, the defect's charge goes from 0 to −1. (0/−1) lies 0.23 eV above the valence-band top and 1.07 eV below the conduction-band bottom. No positive state was found to be stable in the gap.", "Counting from the valence-band top, the study from r²SCAN+rVV10's energies, in the same gap, has (0/−1) at 0.57 eV. Not all of that study's levels are settled.", "At a charge of −1, it has 2 Cu at 1.95 to 1.99 Å and 2 Bi at 2.23 Å, where S had 2 Cu at 2.28 Å and 2 Bi at 2.67 Å. At a charge of 0, with one unpaired electron and 51% of the atoms' spin on two Cu and one N, it has 2 Cu at 1.95 to 1.98 Å and 2 Bi at 2.25 Å, where S had 2 Cu at 2.28 Å and 2 Bi at 2.67 Å.", "At a charge of −1, HSE06 leaves a force of 0.8 eV/Å, net of any in the perfect cell, on an atom, so that state might gain up to some tenths of an eV by relaxing."]}, "run_times": {"this_property": ["Our DFT code, r²SCAN single point, 2 runs (16 atoms): 7 s (24 k-points) and 14 s (112 k-points) on 4 vCPUs (AMD EPYC).", "Our DFT code, r²SCAN single point with band energies, 2 runs (16 atoms, 80 k-points): 9 s (bands at 52 k-points) and 12 s (bands at 103 k-points) on 16 vCPUs (AMD EPYC).", "Our DFT code, r²SCAN single point with band energies, 2 runs (16 atoms): 16 s (80 k-points, bands at 22 k-points) and 18 s (64 k-points, bands at 4 k-points) on 4 vCPUs (AMD EPYC).", "Our DFT code, HSE06 single point with band energies (16 atoms, 64 k-points, bands at 5 k-points): 2.5 min on 32 vCPUs (AMD EPYC).", "Our DFT code, r²SCAN DFPT Γ-point phonons, permittivity and Born charges with their ground state (16 atoms, 80 k-points, 288-point k-mesh for the density and further k-points of its own for the field's response): 4.0 min on 16 vCPUs (AMD EPYC).", "pydefect, finite-size charge corrections, 15 runs: 3 to 5 s each on 4 vCPUs (AMD EPYC), summing to 50 s.", "Its runs, timed or not, include those on the perfect crystal, and the semilocal search for the defect's structures."]}}